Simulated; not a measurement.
{"formula": "Sc2TiRu2", "space_group": "Cmmm", "property": "electric field gradients and quadrupole couplings", "method": {"name": "r²SCAN", "program": "dft", "known_error": "In our tests on 74 crystals, 83 quadrupole couplings of various elements lay typically 10% from the measured ones, and within 25% four times in five, though small ones can be far off."}, "notes": ["The gradients are for atoms at rest. Vzz is the tensor's principal value of largest size. A coupling is the size of eQVzz/h, for the isotope's tabulated quadrupole moment Q (Stone, IAEA, INDC(NDS)-0833, 2021)."], "caution": "Some of these results are doubtful; see the notes after them.", "structure": {"cell": {"a": 3.11, "b": 19.068, "c": 3.089}, "sites": [["Sc", "4i", 0, 0.1645, 0], ["Ti", "2a", 0, 0, 0], ["Ru", "4j", 0, 0.4204, 0.5]], "relaxed_in": "r²SCAN", "starting_structure": "a calculated one from the Alexandria database"}, "values": {"sites": {"Sc": {"Vzz_1e21_V_per_m2": 0.85, "asymmetry": 0.45, "Vzz_axis": "along b", "isotope": "45Sc", "quadrupole_coupling_size_MHz": 4.53, "highest_NQR_line_MHz": 0.95}, "Ti": {"Vzz_1e21_V_per_m2": -1.05, "asymmetry": 0.04, "isotope": "49Ti", "quadrupole_coupling_size_MHz": 6.27, "highest_NQR_line_MHz": 1.34}, "Ru": {"Vzz_1e21_V_per_m2": 3.76, "asymmetry": 0.35, "isotope": "101Ru", "quadrupole_coupling_size_MHz": 41.8, "highest_NQR_line_MHz": 12.3}}}, "ground_state": {"method": "r²SCAN", "program": "dft", "energy_above_hull_meV_per_atom": 88, "magnetic_order": "none"}, "notes_on_the_results": {"notes": ["At Ti and Ru, a coarser mesh of k-points may change the gradient by up to a quarter, or by 0.04 × 10²¹ V/m² where it is small."]}, "run_times": {"this_property": ["r²SCAN single point with electric field gradients (5 atoms, 4,104 k-points): 12 s on 16 vCPUs (Intel Xeon).", "r²SCAN single point with electric field gradients (5 atoms, 2,080 k-points): 46 s on 4 vCPUs (Intel Xeon).", "Together these used 6.3 vCPU-minutes."]}}